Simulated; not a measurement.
{"formula": "CoNi2Pt", "space_group": "Cm", "property": "Bader charges", "method": {"name": "r²SCAN, with Bader's analysis of the density", "program": "our DFT code", "known_error": "In our tests on over 100 crystals, our DFT code's and VASP's mean charges of an element differed by 0.01 e in the median, and by about 0.3 e at most, in perchlorates, where our DFT code's match a calculation with all the electrons."}, "notes": ["Sites are numbered by element in the order of the structure's list, and are given only where an element's atoms differ by 0.05 e or more.", "A Bader charge is not an oxidation state: in a salt it's usually smaller, and in an alloy it also counts how the atoms share the space.", "Our own script averages the atoms' charges, and gives any maximum of the density on a bond between two like atoms of a non-metal or metalloid to those atoms.", "Electrons between the atoms, as in an electride, count as an atom's unless the density has a maximum there.", "The values leave out spin–orbit coupling.", "The remaining notes are on the crystal's structure and ground state.", "r²SCAN puts the magnetic metals Cr, Fe and Co too low in energy beside many of their compounds, so one that has been made can seem unstable, most of all where that element is among its competing phases.", "r²SCAN can give a metal moments that are too large, or that the real one lacks, and can choose the wrong order."], "caution": "The crystal's structure or ground state is in some doubt; see the notes after the results.", "values": {"mean_charges_e": {"Co": 0.36, "Ni": 0.13, "Pt": -0.62}, "charges_of_unlike_sites_e": {"Ni1": 0.16, "Ni2": 0.11}, "mean_basin_volumes_Å3": {"Co": 10.5, "Ni": 10.6, "Pt": 16.3}}, "structure": {"cell": {"a": 8.457, "b": 2.614, "c": 4.418, "beta": 100.3}, "sites": [["Co", "2a", 0, 0, 0], ["Ni", "2a", 0.2522, 0, 0.7582], ["Ni", "2a", 0.5043, 0, 0.5249], ["Pt", "2a", 0.7519, 0, 0.2604]], "relaxed_in": "r²SCAN", "starting_structure": "a calculated one from the Alexandria database"}, "ground_state": {"method": "r²SCAN", "program": "our DFT code", "energy_above_hull_meV_per_atom": 54, "magnetic_order": "ferromagnetic"}, "notes_on_the_results": {"notes": ["The remaining notes are on the crystal's structure and ground state.", "Another structure of this formula, one from Alexandria in space group I-4m2, lies 35 meV per atom below the crystal."]}, "run_times": {"this_property": ["Our DFT code, r²SCAN single point with Bader charges (4 atoms, 5,184 k-points, spin-polarised): 4.5 min on 16 vCPUs (Intel Xeon)."]}}